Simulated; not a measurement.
{"material": "amorphous SiO₂/largely crystalline HfO₂ with an oxide layer of 50% Lu and 50% Pm", "family": "dipole layers between amorphous silica and largely crystalline hafnia", "design": {"dopant": "Lu", "codopant": "Pm", "share": 50}, "added_cations_1e14_per_cm2": {"Lu": 3.63, "Pm": 3.63}, "method": "Learned potentials made this structure. NEP89 quenched the two films, and PET-MAD relaxed them, and then, with every mass set to 25 u, melted the middle of the stack at 5000 K, held it at 3200 K for 4.5 ps, cooled it to 1400 K in 9 ps and then to 100 K, and relaxed it. r²SCAN in our DFT code at 500 eV (PAW, Γ point, dipole correction) then relaxed it for up to 12 steps, towards 0.12 eV/Å. Atoms tagged 0 stayed where the potentials put them, and those tagged 2 moved as one body. The undoped stacks' and crystalline oxides' values were calculated beforehand in our DFT code, with the same PAW files. A threshold shift is the vacuum step of a blank, which is the same stack with a layer of HfO₂, less this stack's. The learned potential is poor for open 4f shells, so it melted La in place of Pm, and only the DFT relaxation tells the two apart. There Pm is trivalent, with its 4f electrons held in the core, so their levels are left out of the gap.", "check_against_measurements": "This method missed its check: for six elements, differences between mean shifts were 0.32 V off, where 0.25 was allowed and predicting no change gives 0.44. That supports a large change's direction, and not its size. The other quantities are unchecked. No measured shift was compared for Lu. No measured shift was compared for Pm.", "limits": "There is no silicon channel, gate metal or fixed charge, and the layer was put at the interface by hand. The potentials have no explicit long-range electrostatics. PET-MAD's energies favour large dipoles more than r²SCAN's do, so it probably exaggerates differences between layers. The slab's free faces can set its gap. The melt's height is fixed by an assumed volume for each oxide, which the added thickness mostly repeats.", "note": "This is one small glass. Its step scatters from glass to glass by 0.6 to 1.2 V, depending on the layer, so only the mean of many is a prediction. A state's shares are as our DFT code divides it among the atoms, and another division would give other shares.", "caution": "Some of these results are doubtful; see the notes after them.", "zero_of_the_shifts": "The blank only adds HfO₂ to HfO₂, which should shift nothing, yet its vacuum step lies 0.26 ± 0.05 V from that of the stack with no layer, for an unknown cause. So the zero of these shifts is unsure by about that much, and those from the blank were mostly more negative than the measured ones.", "threshold_shift_of_all_cells_V": {"mean": -0.48, "standard_error": 0.073, "cells": 127, "mean_from_the_stack_with_no_layer": -0.215}, "r2SCAN": {"vacuum_step_hafnia_less_silica_eV": -0.673, "slab_gap_eV": 4.33, "highest_filled_state_shares": {"O": 0.93, "Si": 0.02, "Hf": 0.0, "Lu": 0.03, "Pm": 0.01}, "lowest_empty_state_shares": {"O": 0.41, "Si": 0.0, "Hf": 0.59, "Lu": 0.0, "Pm": 0.0}, "threshold_shift_V": -0.744, "largest_force_left_eV_per_angstrom": 0.113, "dopants": {"Lu": {"effective_coordination_number": 5.55, "oxygen_bond_angstrom": 2.241, "share_of_its_oxygens_on_Si": 0.67, "share_of_its_oxygens_on_Hf": 0.38}, "Pm": {"effective_coordination_number": 5.59, "oxygen_bond_angstrom": 2.365, "share_of_its_oxygens_on_Si": 0.39, "share_of_its_oxygens_on_Hf": 0.61}}, "Si_O_Si_bridges": 41, "oxygens_on_one_Si": 14, "O_O_bonds": 0}, "structure_from_the_learned_potentials": {"cell_angstrom": [10.5, 10.5, 29.0], "elements": "O O O O O O Si O O O O O Si Si O O Si O O Si O O Si Si O O O Si O Si Si O O O O O Si O O O Si O O Si Si Si O Si Si Si Si Si O O Si Si O O O O O Si O O Si O O O O O O O Hf O Hf Hf O Hf Hf Hf O Hf O O O O O O O Hf Hf O Hf Hf O O O O Hf O O O Hf O O O O Hf O O O O O Hf O O O Hf Hf Hf O Hf O O O Hf Hf O O O O O O O O O O Hf Hf O O O Hf O O Lu O O O Lu O Pm O O O O O Lu Pm Lu Pm O O Pm", "tags": "11011101000011110100001111110101011001101010001011111001111110011000000121112121222212212121211121221121211211122111211112222122112212222121112211111111111111111111", "positions_angstrom": [[6.827, 4.128, 10.827], [0.882, 8.266, 13.416], [5.738, 10.232, 6.301], [9.012, 8.1, 13.911], [5.858, 0.822, 15.882], [5.207, 2.522, 13.0], [6.43, 6.566, 7.53], [10.391, 5.685, 11.935], [1.25, 0.537, 7.415], [0.655, 1.933, 5.294], [3.642, 8.702, 6.74], [6.142, 5.999, 9.051], [7.184, 5.688, 10.289], [3.915, 7.319, 10.67], [10.049, 1.37, 9.13], [3.056, 0.9, 13.669], [0.728, 7.141, 7.931], [5.102, 2.429, 9.512], [9.621, 7.134, 5.384], [8.644, 1.46, 8.269], [10.139, 5.967, 7.688], [3.02, 0.403, 5.622], [3.405, 4.945, 12.657], [6.878, 0.317, 12.464], [5.118, 8.365, 10.939], [6.999, 1.543, 11.348], [9.704, 8.12, 11.333], [9.613, 4.849, 13.142], [0.461, 9.756, 5.189], [2.356, 7.738, 13.114], [0.999, 1.764, 8.451], [4.004, 5.804, 11.328], [2.16, 6.698, 7.278], [0.715, 7.033, 9.582], [6.961, 6.73, 11.469], [4.944, 6.432, 6.815], [1.363, 0.512, 5.798], [7.681, 2.513, 9.018], [7.345, 9.394, 11.872], [7.773, 0.113, 8.043], [3.841, 1.36, 9.522], [8.379, 9.39, 5.872], [3.712, 1.991, 17.938], [7.14, 9.61, 6.929], [4.124, 10.233, 6.679], [3.674, 7.267, 7.45], [3.88, 0.889, 11.079], [10.28, 2.947, 6.279], [10.024, 6.679, 10.682], [6.305, 8.109, 11.98], [9.931, 8.85, 12.781], [6.573, 2.623, 10.157], [9.406, 3.281, 12.713], [0.056, 8.493, 7.335], [9.87, 8.713, 5.882], [4.264, 1.244, 12.685], [10.13, 10.423, 12.721], [2.412, 6.112, 13.397], [4.501, 4.96, 13.933], [5.781, 7.849, 13.459], [7.617, 0.94, 13.785], [9.252, 5.818, 6.332], [8.962, 2.128, 6.817], [2.714, 8.015, 11.563], [7.383, 0.354, 15.376], [9.746, 4.379, 5.688], [3.961, 7.389, 9.046], [6.796, 8.162, 7.593], [7.65, 5.815, 6.737], [4.055, 0.388, 8.172], [0.745, 3.134, 7.594], [2.305, 1.94, 9.383], [5.161, 6.767, 22.281], [5.213, 7.036, 20.178], [6.953, 8.522, 19.719], [3.733, 6.201, 15.359], [5.16, 2.883, 23.754], [5.211, 0.477, 18.269], [3.41, 4.179, 23.384], [8.659, 0.559, 18.402], [1.661, 2.883, 23.757], [6.912, 9.43, 23.382], [10.411, 0.4, 21.996], [6.91, 2.929, 21.8], [8.704, 7.087, 20.093], [5.163, 8.135, 23.752], [5.16, 0.075, 23.806], [1.598, 7.035, 20.147], [3.409, 2.928, 21.799], [10.464, 8.584, 19.618], [3.411, 9.429, 23.382], [6.785, 1.987, 18.141], [6.908, 4.179, 23.384], [10.428, 3.207, 19.618], [3.894, 9.9, 17.137], [10.186, 2.045, 18.024], [3.411, 0.401, 21.992], [7.638, 3.348, 15.239], [8.659, 6.765, 22.282], [10.414, 8.18, 21.796], [1.636, 1.852, 20.103], [6.926, 4.634, 18.008], [10.411, 9.427, 23.383], [8.646, 1.824, 20.099], [3.412, 5.652, 21.995], [10.226, 9.842, 17.939], [5.028, 9.556, 19.728], [1.66, 6.765, 22.28], [10.462, 7.171, 18.118], [8.678, 4.34, 19.826], [1.859, 4.272, 19.418], [8.661, 8.134, 23.753], [8.66, 0.076, 23.811], [3.414, 2.924, 19.705], [4.318, 4.916, 16.841], [5.148, 1.732, 20.144], [10.412, 2.927, 21.802], [6.896, 3.259, 19.675], [8.622, 5.889, 18.365], [5.283, 5.961, 18.36], [8.566, 0.936, 16.278], [5.162, 1.516, 22.281], [3.412, 8.178, 21.797], [1.66, 5.325, 23.807], [5.16, 5.325, 23.809], [1.579, 5.926, 18.338], [1.661, 1.515, 22.284], [8.662, 2.884, 23.757], [5.358, 10.493, 12.981], [6.922, 7.169, 18.263], [8.657, 5.325, 23.81], [6.909, 5.651, 21.994], [3.417, 6.941, 18.313], [6.914, 8.18, 21.796], [1.66, 8.134, 23.751], [6.913, 0.403, 21.994], [1.662, 0.074, 23.809], [3.387, 8.36, 19.74], [10.41, 4.179, 23.386], [3.202, 8.174, 14.438], [7.105, 9.272, 15.308], [6.963, 9.916, 18.162], [8.663, 1.516, 22.285], [10.408, 5.651, 21.996], [8.711, 9.625, 19.96], [7.251, 3.326, 13.164], [1.942, 6.093, 16.335], [8.076, 5.372, 13.411], [8.572, 6.309, 16.342], [7.287, 7.106, 14.809], [4.993, 4.306, 19.598], [0.017, 7.068, 15.532], [2.592, 3.62, 12.402], [8.751, 5.927, 9.932], [0.775, 1.918, 15.459], [10.321, 4.62, 17.867], [1.824, 9.524, 19.407], [4.88, 9.343, 15.198], [1.647, 0.627, 17.358], [9.689, 3.153, 16.093], [5.666, 3.177, 16.221], [10.414, 4.84, 14.562], [5.286, 7.244, 15.998], [0.964, 1.85, 13.162]]}, "structure_after_r2SCAN": {"cell_angstrom": [10.5, 10.5, 29.0], "elements": "O O O O O O Si O O O O O Si Si O O Si O O Si O O Si Si O O O Si O Si Si O O O O O Si O O O Si O O Si Si Si O Si Si Si Si Si O O Si Si O O O O O Si O O Si O O O O O O O Hf O Hf Hf O Hf Hf Hf O Hf O O O O O O O Hf Hf O Hf Hf O O O O Hf O O O Hf O O O O Hf O O O O O Hf O O O Hf Hf Hf O Hf O O O Hf Hf O O O O O O O O O O Hf Hf O O O Hf O O Lu O O O Lu O Pm O O O O O Lu Pm Lu Pm O O Pm", "tags": "11011101000011110100001111110101011001101010001011111001111110011000000121112121222212212121211121221121211211122111211112222122112212222121112211111111111111111111", "positions_angstrom": [[6.88, 4.223, 10.75], [0.862, 8.428, 13.279], [5.738, 10.232, 6.301], [9.006, 8.492, 13.817], [5.79, 1.298, 15.711], [5.219, 2.754, 12.761], [6.43, 6.566, 7.53], [10.507, 5.862, 11.845], [1.25, 0.537, 7.415], [0.655, 1.933, 5.294], [3.642, 8.702, 6.74], [6.142, 5.999, 9.051], [7.214, 5.798, 10.269], [3.929, 7.438, 10.645], [10.046, 1.368, 9.126], [3.107, 1.116, 13.611], [0.728, 7.141, 7.931], [5.089, 2.531, 9.411], [9.621, 7.134, 5.384], [8.644, 1.46, 8.269], [10.139, 5.967, 7.688], [3.02, 0.403, 5.622], [3.418, 5.099, 12.641], [6.87, 0.495, 12.369], [5.09, 8.552, 10.842], [6.995, 1.635, 11.198], [9.692, 8.302, 11.241], [9.682, 5.08, 13.037], [0.461, 9.756, 5.189], [2.362, 7.966, 12.99], [0.999, 1.764, 8.451], [4.058, 5.945, 11.335], [2.16, 6.698, 7.278], [0.743, 7.124, 9.558], [6.926, 6.91, 11.357], [4.944, 6.432, 6.815], [1.363, 0.512, 5.798], [7.682, 2.576, 8.931], [7.321, 9.557, 11.811], [7.773, 0.113, 8.043], [3.858, 1.426, 9.465], [8.379, 9.39, 5.872], [3.768, 2.582, 17.634], [7.14, 9.61, 6.929], [4.124, 10.233, 6.679], [3.674, 7.267, 7.45], [3.905, 0.988, 11.022], [10.28, 2.947, 6.279], [10.038, 6.843, 10.638], [6.274, 8.276, 11.879], [9.955, 9.115, 12.643], [6.563, 2.735, 10.055], [9.549, 3.46, 12.777], [0.056, 8.493, 7.335], [9.87, 8.713, 5.882], [4.287, 1.449, 12.588], [10.242, 10.668, 12.548], [2.482, 6.356, 13.325], [4.477, 5.084, 13.943], [5.722, 7.993, 13.343], [7.615, 1.222, 13.632], [9.252, 5.818, 6.332], [8.962, 2.128, 6.817], [2.692, 8.173, 11.432], [7.306, 0.768, 15.24], [9.746, 4.379, 5.688], [3.961, 7.389, 9.046], [6.796, 8.162, 7.593], [7.65, 5.815, 6.737], [4.055, 0.388, 8.172], [0.745, 3.134, 7.594], [2.316, 1.982, 9.344], [5.194, 7.412, 21.945], [5.267, 7.67, 19.817], [6.986, 9.107, 19.405], [3.736, 6.543, 15.201], [5.193, 3.528, 23.418], [5.238, 1.073, 18.069], [3.443, 4.824, 23.048], [8.685, 1.13, 18.162], [1.694, 3.528, 23.421], [6.945, 10.075, 23.046], [10.444, 1.045, 21.66], [6.943, 3.574, 21.464], [8.761, 7.694, 19.78], [5.196, 8.78, 23.416], [5.193, 0.72, 23.47], [1.609, 7.682, 19.82], [3.442, 3.573, 21.463], [10.48, 9.164, 19.303], [3.444, 10.074, 23.046], [6.798, 2.58, 17.847], [6.941, 4.824, 23.048], [10.455, 3.831, 19.318], [3.847, 10.344, 17.13], [10.174, 2.63, 17.755], [3.444, 1.046, 21.656], [7.567, 3.714, 15.066], [8.692, 7.41, 21.946], [10.447, 8.824, 21.46], [1.676, 2.453, 19.686], [6.92, 5.216, 17.708], [10.444, 10.072, 23.047], [8.664, 2.444, 19.803], [3.445, 6.297, 21.659], [10.274, 10.462, 17.707], [5.1, 10.191, 19.547], [1.693, 7.41, 21.944], [10.476, 7.762, 17.75], [8.685, 4.947, 19.544], [1.895, 4.906, 19.208], [8.694, 8.779, 23.417], [8.693, 0.721, 23.475], [3.477, 3.606, 19.374], [4.258, 5.34, 16.72], [5.176, 2.363, 19.831], [10.445, 3.572, 21.466], [6.907, 3.878, 19.365], [8.652, 6.439, 18.094], [5.326, 6.594, 18.017], [8.542, 1.36, 16.054], [5.195, 2.161, 21.946], [3.445, 8.823, 21.461], [1.693, 5.97, 23.471], [5.193, 5.97, 23.473], [1.604, 6.524, 18.094], [1.694, 2.16, 21.948], [8.695, 3.529, 23.421], [5.367, 10.708, 12.946], [7.013, 7.774, 17.924], [8.69, 5.97, 23.474], [6.942, 6.296, 21.658], [3.428, 7.523, 18.024], [6.947, 8.825, 21.46], [1.693, 8.778, 23.415], [6.946, 1.048, 21.658], [1.695, 0.719, 23.474], [3.438, 9.032, 19.355], [10.443, 4.824, 23.05], [3.205, 8.515, 14.26], [6.974, 9.688, 15.184], [6.972, 10.512, 17.898], [8.696, 2.161, 21.949], [10.441, 6.296, 21.66], [8.731, 10.221, 19.689], [7.306, 3.536, 13.02], [1.957, 6.57, 16.098], [8.147, 5.592, 13.162], [8.591, 6.639, 16.072], [7.275, 7.58, 14.737], [5.036, 4.935, 19.34], [0.012, 7.356, 15.306], [2.536, 3.817, 12.391], [8.771, 6.06, 9.915], [0.8, 2.281, 15.314], [10.383, 5.198, 17.649], [1.827, 10.156, 19.187], [4.745, 9.778, 15.129], [1.655, 1.266, 17.383], [9.671, 3.548, 15.813], [5.616, 3.652, 16.045], [10.446, 5.212, 14.464], [5.259, 7.633, 15.935], [1.033, 2.049, 13.132]]}, "notes_on_the_results": {"known_limit": "Where our DFT code holds a lanthanide's 4f shell in the core, it uses pslibrary's PAW files with an added f projector. That projector was set by agreement with VASP, so a repeat in VASP isn't wholly independent. "}, "run_times": ["melt and quench of 2 cells with the learned potential PET-MAD, 64 runs (164 atoms): 2,799 to 5,466 s each on 4 vCPUs (AMD EPYC, Intel Xeon).", "r²SCAN relaxation in our DFT code, 128 runs (164 atoms): 192 to 1,588 s each on 16 vCPUs (AMD EPYC, Intel Xeon).", "HSE06 single point in our DFT code, 4 runs (164 atoms): 889 to 1,066 s each on 16 vCPUs (Intel Xeon)."]}